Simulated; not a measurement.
{"formula": "RbNa2Fe3(P2O7)2Cl", "space_group": "C2/c", "property": "magnetic ordering temperature, exchange couplings and magnons", "method": {"name": "r²SCAN+U (U = 2.5 eV on Fe) fit to collinear orders' energies, with a classical Monte Carlo", "program": "The DFT code and UppASD 6.0.2", "known_error": "On oxides and fluorides with a U it was mostly too low, and came within a quarter of the measured ordering temperature for 7 of 9 in our first test but only 1 of 11 in a second, where it gave 0.1 to 2 times the measured one, and it was far too high for a ferromagnetic iodide."}, "notes": ["These values belong to the calculated collinear order, which may well not be the real one, and another order would have others.", "The couplings are from the energies of collinear orders, with the relaxed crystal held. 18 runs were made, in cells of up to 100 atoms. The k-meshes have 8 to 24 points.", "The model leaves out anisotropy, which can hold a collinear order against a small gain.", "The Curie–Weiss temperature is much rougher than an ordering temperature, and can have the wrong sign where couplings compete.", "A coupling's neighbours are the number of such pairs that an atom of its first site has, on average.", "With the same couplings, quantum spins S would have mean-field and Curie–Weiss temperatures (S + 1)/S times as large as these classical ones.", "With a U the couplings and magnons may still be too strong. Classical spins order too low, which can hide that in the temperature.", "An element's sites are numbered as they come in the structure.", "The remaining notes are on the crystal's structure and ground state.", "In our tests on oxides, the gap in r²SCAN with a U missed measured ones by 0.5 eV on average, and was about as often too wide as too narrow.", "r²SCAN+U can choose the wrong magnetic order, or give one to a crystal that really has none."], "caution": "Some of these results are doubtful; see the notes after them.", "structure": {"cell": {"a": 20.886, "b": 5.194, "c": 13.706, "beta": 119.04}, "sites": [["Rb", "4a", 0, 0, 0], ["Na", "8f", 0.2205, 0.0362, 0.1521], ["Fe", "4e", 0, 0.5579, 0.25], ["Fe", "8f", 0.1533, 0.0087, 0.8417], ["P", "8f", 0.118, 0.4859, 0.6721], ["P", "8f", 0.1585, 0.4766, 0.4925], ["O", "8f", 0.0392, 0.5008, 0.6477], ["O", "8f", 0.1072, 0.4666, 0.0487], ["O", "8f", 0.1194, 0.3728, 0.8837], ["O", "8f", 0.1511, 0.2179, 0.7081], ["O", "8f", 0.1571, 0.1861, 0.4746], ["O", "8f", 0.1684, 0.3034, 0.247], ["O", "8f", 0.2329, 0.4194, 0.0747], ["Cl", "4e", 0, 0.0363, 0.25]], "relaxed_in": "r²SCAN+U (U = 2.5 eV on Fe)", "starting_structure": "a measured one from the Crystallography Open Database"}, "values": {"neel_temperature_K": null, "mean_field_temperature_K": null, "curie_weiss_temperature_K": -33, "model_keeps_the_order": false, "magnon_bandwidth_meV": null, "mean_spins_with_what_they_induce_μB": {"Fe1": 4.0, "Fe2": 4.0}, "chief_couplings": [{"pair": "Fe1–Fe2", "distance_Å": 3.6, "neighbours": 2, "spins": "half opposed", "J_meV": 0.21}, {"pair": "Fe1–Fe2", "distance_Å": 4.07, "neighbours": 2, "spins": "half opposed", "J_meV": 0.12}, {"pair": "Fe1–Fe2", "distance_Å": 6.67, "neighbours": 2, "spins": "half opposed", "J_meV": -0.36}, {"pair": "Fe2–Fe2", "distance_Å": 5.03, "neighbours": 1, "spins": "opposed", "J_meV": 0.1}, {"pair": "Fe2–Fe2", "distance_Å": 5.19, "neighbours": 2, "spins": "opposed", "J_meV": -0.06}, {"pair": "Fe2–Fe2", "distance_Å": 5.63, "neighbours": 1, "spins": "opposed", "J_meV": -3.3}, {"pair": "Fe1–Fe1", "distance_Å": 5.19, "neighbours": 2, "spins": "opposed", "J_meV": -9.6}]}, "ground_state": {"method": "r²SCAN+U", "program": "dft", "energy_above_hull_meV_per_atom": 0, "magnetic_order": "antiferromagnetic"}, "notes_on_the_results": {"notes": ["They are fitted to E = −Σ J e·e over pairs of unit vectors, so a positive J favours parallel spins. There are 11 couplings, out to 6.9 Å, which take in those of longer bonds. Of the couplings, 4 are too small to tell from none, and taken as none. The fit misses the energies by 0.02 meV per spin, where those energies span 9.1 meV per spin.", "All of one atom's couplings add up to: Fe1 +19.3, Fe2 +3.28 meV. In such a sum each counts as positive where it favours this order. In the model, parallel spins lie 8.6 meV per spin above this order, with the structure held.", "Cooled in UppASD, the model ends in a spiral or canted state, 0.28 meV per spin below this order. That gain is 6.1% of the cooled state's energy. In that state the Fe1–Fe2 pairs at 3.60 Å that are opposed in this order have a mean cosine of +0.02, and the Fe1–Fe2 pairs at 6.67 Å that are parallel in this order have a mean cosine of −0.99.", "In a classical Monte Carlo (UppASD) the cooled state orders at 6.2 K, against 75 K in mean field. Since that state isn't the collinear order that was calculated, neither of its temperatures is given as a value. In one direction its order has next to no stiffness, since its layers or chains are hardly coupled or since couplings cancel, and a lone layer or chain of such spins never quite orders. So the Monte Carlo's figure is only an estimate: the temperature at which the order spreads across the finite sample that was simulated, or across one of its layers. Whether and where the real crystal orders would depend on its anisotropy and on quantum fluctuations, which are left out."]}, "run_times": {"this_property": ["r²SCAN+U single point, 18 runs (spin-polarised): from 12 s (50 atoms, 24 k-points) to 96 s (100 atoms, 8 k-points) on 16 vCPUs, summing to 15 min.", "UppASD, classical Heisenberg Monte Carlo temperature scan with the model's ground state (12 spins and 44 couplings per cell, supercells of some thousands of spins): 44 s on 16 vCPUs (Intel Xeon).", "Together these used 4.1 vCPU-hours."]}}